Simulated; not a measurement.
{"formula": "Ba2Pd3PtSn4", "space_group": "P-4m2", "property": "orbital make-up of the electronic states", "method": {"name": "r²SCAN, with Löwdin's projections of the states", "program": "our DFT code", "known_error": "In our tests on 61 crystals, our DFT code and VASP agreed within 0.05 eV on a centre and 1 point on a share nine times in ten, but another choice of orbitals often changes a share by 10 to 60% of itself, and typically moves a centre by 0.1 eV, or by 0.3 for an early metal's d and 0.7 for a metal's p."}, "notes": ["Our DFT code projects the states on free atoms' orbitals, made orthogonal by Löwdin's method, and our own script averages over energy, so counts and shares are approximate.", "A shell's centre is the mean energy of the middle 80% of its filled states, over all its element's atoms, and its marks are the means around their 10% and 90% points. Its count includes its share of the bonds, so a formally empty shell has one too.", "Energies are from the Fermi level, and states are counted down to −12 eV, or −17 for Ba 5p, Sn 5s and Sn 5p. A shell may have gaps between its marks, so its centre is a mean and needn't be a level. Weight in a distant band can pull a mark far out, and the centre too.", "Densities of states are of both spins, and are converged to about 5%, except beside narrow peaks and in dips. Those at the Fermi level are averaged over about 0.1 eV, so beside a steep edge they take in its tail.", "The rest of the states lies in shells that aren't named, such as most elements' outer s, or in no orbital, as between the atoms. Most metals' empty p shells aren't projected on, so their neighbours' counts and shares take in part of that weight.", "The empty d shell of Ba is projected on for the shares, and not for the counts.", "The d shell of Ba is wide enough to take in part of the neighbours' states, so its weight at the Fermi level can be too high.", "These states are calculated without spin–orbit coupling, which would split Ba 5p, Pt 5d and Sn 5p."], "structure": {"cell": {"a": 4.741, "c": 10.899}, "sites": [["Ba", "2g", 0, 0.5, 0.2467], ["Pd", "1a", 0, 0, 0], ["Pd", "2g", 0, 0.5, 0.6286], ["Pt", "1b", 0.5, 0.5, 0], ["Sn", "1c", 0.5, 0.5, 0.5], ["Sn", "1d", 0, 0, 0.5], ["Sn", "2g", 0, 0.5, 0.8823]], "relaxed_in": "r²SCAN", "starting_structure": "a calculated one from the Alexandria database"}, "values": {"filled_shells": {"Ba 5p": {"electrons_per_atom": 6.0, "centre_eV": -13.45, "lower_mark_eV": -13.6, "upper_mark_eV": -12.7}, "Pd 4d": {"electrons_per_atom": 9.4, "centre_eV": -3.1, "lower_mark_eV": -4.2, "upper_mark_eV": -1.9}, "Pt 5d": {"electrons_per_atom": 9.2, "centre_eV": -3.19, "lower_mark_eV": -4.5, "upper_mark_eV": -1.8}, "Sn 5s": {"electrons_per_atom": 1.5, "centre_eV": -7.35, "lower_mark_eV": -9.0, "upper_mark_eV": -2.0}, "Sn 5p": {"electrons_per_atom": 2.9, "centre_eV": -2.69, "lower_mark_eV": -5.7, "upper_mark_eV": -0.4}}, "states_at_the_fermi_level_per_eV_per_atom": 0.52, "mean_states_per_eV_per_atom_in_ranges_from_the_fermi_level": {"−1.5 to 0 eV": 0.54, "−0.3 to 0 eV": 0.59, "0 to 0.3 eV": 0.47, "0 to 1.5 eV": 0.44}, "shares_at_the_fermi_level_percent": {"Sn 5p": 47, "Ba 5d": 20, "Pd 4d": 15, "Pt 5d": 7, "Sn 5s": 4, "the rest": 7}, "states_at_the_fermi_level_per_eV_per_atom_of_its_element": {"Ba 5d": 0.52, "Pd 4d": 0.26, "Pt 5d": 0.36, "Sn 5s": 0.054, "Sn 5p": 0.61}}, "ground_state": {"method": "r²SCAN", "program": "our DFT code", "energy_above_hull_meV_per_atom": 20, "magnetic_order": "none"}, "notes_on_the_results": {"notes": ["Within 1.5 eV of the Fermi level the density of states, per eV and atom and averaged over about 0.1 eV, is highest (0.61) at −0.75 eV. Within 1.5 eV of the Fermi level it is lowest (0.32) at the upper end of that range."]}, "run_times": {"this_property": ["Our DFT code, r²SCAN single point with density of states, 2 runs (10 atoms, 256 k-points, 1,176-point k-mesh for the density of states): 41 to 44 s each on 16 vCPUs (AMD EPYC).", "Of these, the runs added for the analysis of the shells (methods run: r²SCAN) used 12 vCPU-minutes.", "Of these, the runs added for the analysis of the Fermi level (methods run: r²SCAN) used 11 vCPU-minutes.", "A calculation may also rest on runs that weren't added for it."]}}